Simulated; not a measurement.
{"formula": "Hf3AlB4", "space_group": "Pmmm", "property": "electric field gradients and quadrupole couplings", "method": {"name": "r²SCAN", "program": "dft", "known_error": "In our tests on 74 crystals, 83 quadrupole couplings of various elements lay typically 10% from the measured ones, and within 25% four times in five, though small ones can be far off."}, "notes": ["The gradients are for atoms at rest. Vzz is the tensor's principal value of largest size. A coupling is the size of eQVzz/h, for the isotope's tabulated quadrupole moment Q (Stone, IAEA, INDC(NDS)-0833, 2021). A site's number counts its element's sites in the structure's order.", "Spin–orbit coupling is left out, which can move the gradients at and beside Hf. In our tests it moved some heavy elements' by next to nothing, and Bi's in Bi₂Se₃ by over half."], "caution": "Some of these results are doubtful; see the notes after them.", "values": {"sites": {"Hf1": {"Vzz_1e21_V_per_m2": 8.61, "asymmetry": 0.06, "isotope": "177Hf", "quadrupole_coupling_size_MHz": 702, "highest_NQR_line_MHz": 150}, "Hf2": {"Vzz_1e21_V_per_m2": -8.28, "asymmetry": 0.43, "isotope": "177Hf", "quadrupole_coupling_size_MHz": 674, "highest_NQR_line_MHz": 142}, "Al": {"Vzz_1e21_V_per_m2": -0.48, "asymmetry": 0.39, "Vzz_axis": "along b", "isotope": "27Al", "quadrupole_coupling_size_MHz": 1.69, "highest_NQR_line_MHz": 0.494}, "B1": {"Vzz_1e21_V_per_m2": 0.42, "asymmetry": 0.24, "isotope": "11B", "quadrupole_coupling_size_MHz": 0.412, "highest_NQR_line_MHz": 0.208}, "B2": {"Vzz_1e21_V_per_m2": 0.13, "asymmetry": 0.88, "isotope": "11B", "quadrupole_coupling_size_MHz": 0.123, "highest_NQR_line_MHz": 0.069}}}, "structure": {"cell": {"a": 3.149, "b": 3.523, "c": 8.574}, "sites": [["Hf", "1a", 0, 0, 0], ["Hf", "2s", 0.5, 0, 0.3093], ["Al", "1g", 0, 0.5, 0.5], ["B", "2r", 0, 0.5, 0.2136], ["B", "2t", 0.5, 0.5, 0.1086]], "relaxed_in": "r²SCAN", "starting_structure": "a calculated one from the Open Quantum Materials Database"}, "ground_state": {"method": "r²SCAN", "program": "dft", "energy_above_hull_meV_per_atom": 76, "magnetic_order": "none"}, "notes_on_the_results": {"notes": ["By Löwdin's projections, Al's p orbital along the axis of Vzz holds 0.81 electrons, and the two across it 0.72 each on average. These counts move charge from anions to cations, so they compare only between sites with like neighbours, and to about 0.03 electron. In our tests an imbalance of under 0.2 electron followed the gradient poorly.", "At Hf1, Hf2, B1 and B2, a coarser mesh of k-points may change the gradient by up to a quarter, or by 0.04 × 10²¹ V/m² where it is small.", "Where the asymmetry is near 1, Vzz's sign and axis say little."]}, "run_times": {"this_property": ["r²SCAN single point with electric field gradients, 2 runs (8 atoms): 7 s (1,950 k-points) and 12 s (4,046 k-points) on 16 vCPUs (AMD EPYC).", "r²SCAN single point (8 atoms, 880 k-points): 40 s on 4 vCPUs (Intel Xeon).", "Together these used 7.7 vCPU-minutes."]}}